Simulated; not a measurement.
{"formula": "Hf3Co2Zn3", "space_group": "P-62m", "property": "optical response and colour of a metal", "method": {"name": "r²SCAN", "program": "dft", "known_error": "In our tests on 21 metals, its reflectance near 633 nm missed the measured one by 4 percentage points in the median, but by 19 to 28 in copper, TiN and AuAl₂, and in an earlier test by 38 in VN."}, "notes": ["The spectrum is that of independent particles, without local fields or spin–orbit coupling. The free electrons' damping isn't calculated, but taken as 0.1 eV. The transitions between bands are smeared by 0.1 eV, and their lifetimes, which would smooth peaks and dips, are left out.", "A reflectance is a flat surface's at normal incidence, and the colour is that of its mirror reflection in daylight. They and ε are means over polarisations. The film is free-standing and has that mean ε, and the sunlight is AM1.5G. The sphere is far smaller than the wavelength, and a value for a range is a mean over photon energy. The dip is the lowest clear local minimum from 390 to 750 nm, and its place is only rough.", "These are the figures of the magnetic order that is given, and can change much with that order. The plasma energy and colour can be far off if the moments are false.", "The lowest plasmon is taken as the first energy at which ε₁ rises through zero with an ε₂ under 2, or under 5 if that zero is sharp. The strongest peak of energy loss can lie far higher. Over 8 eV ε₁ often grazes zero, so the plasmon can be many eV wide, and another zero could have counted. Its energy hasn't been tested against measurement.", "The remaining notes are on the crystal's structure and ground state.", "r²SCAN puts the magnetic metals Cr, Fe and Co too low in energy beside many of their compounds, so one that has been made can seem unstable, most of all where that element is among its competing phases.", "r²SCAN can give a metal moments that are too large, or that the real one lacks, and can choose the wrong order."], "values": {"unscreened_plasma_energy_of_free_electrons_eV": 3.36, "least_unscreened_plasma_energy_over_polarisations_eV": 3.02, "polarisation_of_plasmon_and_onset": "along c", "lowest_plasmon_eV": 15.85, "interband_onset_eV": null, "reflectance_percent": {"450 nm": 52, "550 nm": 52, "633 nm": 54, "650 nm": 55}, "permittivity_at_633_nm": {"ε1": 0.25, "ε2": 21}, "dip_in_reflectance": {"wavelength_nm": 400, "reflectance_percent": 48}, "interband_ε2": {"0.5 eV": 98, "0.75 eV": 60, "1 eV": 38, "1.25 eV": 30, "1.5 eV": 22, "2 eV": 21, "3 eV": 14, "5 eV": 7.6}, "colour_CIELAB": {"L*": 78, "a*": 0, "b*": 1, "C*": 1}, "sunlight_absorbed_by_an_opaque_piece_percent": 41, "daylight_through_a_10_nm_film_percent": 22, "width_of_hyperbolic_range_eV": 0.0, "absorption_of_a_small_sphere_in_water_um2_per_um3": {"400 to 700 nm": 15, "700 to 1350 nm": 5.3}, "mean_interband_ε2_from_800_to_2500_nm": 45}, "structure": {"cell": {"a": 6.844, "c": 3.185}, "sites": [["Hf", "3f", 0.4229, 0, 0], ["Co", "2d", "1/3", "2/3", 0.5], ["Zn", "3g", 0.7733, 0, 0.5]], "relaxed_in": "r²SCAN", "starting_structure": "a calculated one from the Alexandria database"}, "ground_state": {"method": "r²SCAN", "program": "dft", "energy_above_hull_meV_per_atom": 55, "magnetic_order": "antiferromagnetic"}, "notes_on_the_results": {"notes": ["The free electrons' plasma energy is 3.36 eV (3.0 across c and 4.0 along c). The plasmon is given for light polarised along c, where the crystal conducts best. That polarisation's ε₁ first rises through zero at 1.66 eV, but with an ε₂ of 21 that is too damped to count as a plasmon. The lowest zero that is sharp, or has little loss, is the plasmon at 15.85 eV.", "For light polarised along c, the ε₂ of the transitions between bands is already over 1 at 0.3 eV, the lowest energy that is looked at, so no onset is given. A clear window, in which it stays under 1 just above the plasmon, is looked for only where the plasmon lies under 5 eV.", "At 633 nm, depending on the polarisation, it reflects 54% across c and 56% along c, a contrast of 2 points.", "The absorption of a small sphere of it in water has no strong, clear peak between 0.5 and 5 eV, but rises to 66 μm² per μm³ by 5 eV. The sphere's plasmon needs ε₁ near −3.5 and a small ε₂.", "From 2.68 eV to 3.51 eV, ε₁ is negative for one polarisation and positive for another, and that is the widest of several such stretches. But to count as hyperbolic it has to be larger in size than ε₂ in both, and no such range is 0.05 eV wide. Within that stretch it comes nearest at 3.32 eV, where ε is −2.7 + 13i across c and 4.6 + 15i along c."]}, "run_times": {"this_property": ["r²SCAN single point with independent-particle optics (8 atoms, 1,024 k-points, 141 bands, k·p interpolation between the k-points, spin-polarised): 95 s on 16 vCPUs (AMD EPYC)."]}}